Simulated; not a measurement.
{"formula": "InCrMo2O8", "space_group": "P-3m1", "property": "magnetic ground state among collinear orders", "method": {"name": "r²SCAN+U (U = 1 eV on Cr and 2.7 eV on Mo)", "program": "dft", "known_error": "On oxides and halides with a U in our tests, it told rightly whether a magnet has a net moment or is an antiferromagnet in 158 of 184, missed measured ordered moments by 0.3 μB on average, and gave an order to 10 of 11 that really have none. Its competing phases and elements may have used any of our builds. Put on one zero, their energies agreed within 0.13 meV per atom in nine of ten, but about one magnetic run in fifty ended in another state."}, "notes": ["The moments are spins alone, and a site's is that within a sphere whose radius is about 0.4 of its atom's shortest bond.", "In our tests on oxides, the gap in r²SCAN with a U missed measured ones by 0.5 eV on average, and was about as often too wide as too narrow.", "The nearest spins form triangles, whose three spins can't all be opposed. So a non-collinear order, which this search leaves out, may be lower."], "caution": "Some of these results are doubtful; see the notes after them.", "structure": {"cell": {"a": 5.669, "c": 7.193}, "sites": [["In", "1a", 0, 0, 0], ["Cr", "1b", 0, 0, 0.5], ["Mo", "2d", "1/3", "2/3", 0.2629], ["O", "2d", "1/3", "2/3", 0.0234], ["O", "6i", 0.1608, 0.8392, 0.3389]], "relaxed_in": "r²SCAN+U (U = 1 eV on Cr and 2.7 eV on Mo)", "starting_structure": "a calculated one from the Open Quantum Materials Database"}, "values": {"magnetic_order": "antiferromagnetic", "kind_of_order_is_decided_in_this_method": true, "net_moment_μB_per_formula_unit": 0.0, "site_moments_μB": {"Cr": [2.37, -2.37]}, "list_of_orders": [{"order": "the ground state's order (spins opposed in 2/3 of the Cr–Cr pairs at 5.67 Å and all at 7.19 Å)", "energy_meV_per_magnetic_atom": -1.8}, {"order": "spins opposed in 2/3 of the Cr–Cr pairs at 5.67 Å and none at 7.19 Å", "energy_meV_per_magnetic_atom": -1.7}, {"order": "spins opposed in none of the Cr–Cr pairs at 5.67 Å and all at 7.19 Å", "energy_meV_per_magnetic_atom": 0.0}, {"order": "parallel spins", "energy_meV_per_magnetic_atom": 0}]}, "ground_state": {"method": "r²SCAN+U", "program": "dft", "energy_above_hull_meV_per_atom": 168}, "notes_on_the_results": {"notes": ["By their coarse meshes of k-points, the list's energies can be several meV off.", "Spins are opposed in 2/3 of the Cr–Cr pairs at 5.67 Å and in all at 7.19 Å. The spins form alternating (011) layers, 4.1 Å apart.", "This is the lowest state found from five collinear starts. The list's distances and energies, per Cr, are from rougher runs with fewer k-points, on the structure relaxed from parallel spins. With the two compared states relaxed and with the full k-points, this state lies 1.8 meV per Cr below parallel spins. The list leaves out the state without moments, which lies at +3035."]}}